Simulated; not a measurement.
{"material": "amorphous SiO₂/largely crystalline HfO₂ with an oxide layer of 50% Lu and 50% Sr", "family": "dipole layers between amorphous silica and largely crystalline hafnia", "design": {"dopant": "Sr", "codopant": "Lu", "share": 50}, "added_cations_1e14_per_cm2": {"Lu": 3.63, "Sr": 3.63}, "method": "Learned potentials made this structure. NEP89 quenched the two films, and PET-MAD relaxed them, and then, with every mass set to 25 u, melted the middle of the stack at 5000 K, held it at 3200 K for 4.5 ps, cooled it to 1400 K in 9 ps and then to 100 K, and relaxed it. r²SCAN at 500 eV (PAW, Γ point, dipole correction) then relaxed it for up to 12 steps, towards 0.12 eV/Å. Atoms tagged 0 stayed where the potentials put them, and those tagged 2 moved as one body. The undoped stacks' and crystalline oxides' values were calculated beforehand in the DFT code, with the same PAW files. A threshold shift is the vacuum step of a blank, which is the same stack with a layer of HfO₂, less this stack's.", "check_against_measurements": "This method missed its check: for six elements, differences between mean shifts were 0.32 V off, where 0.25 was allowed and predicting no change gives 0.44. That supports a large change's direction, and not its size. The other quantities are unchecked. No measured shift was compared for Lu. Measured with Sr alone, in other stacks: the most negative of five caps of unknown dose (Kirsch et al., Applied Physics Letters, 2008), whose shifts were 0.25 to 0.6 V in size (Sivasubramani et al., VLSI Symposium 2007).", "limits": "There is no silicon channel, gate metal or fixed charge, and the layer was put at the interface by hand. The potentials have no explicit long-range electrostatics. PET-MAD's energies favour large dipoles more than r²SCAN's do, so it probably exaggerates differences between layers. The slab's free faces can set its gap. The melt's height is fixed by an assumed volume for each oxide, which the added thickness mostly repeats.", "note": "This is one small glass. Its step scatters from glass to glass by 0.6 to 1.2 V, depending on the layer, so only the mean of many is a prediction. A state's shares are as the DFT code divides it among the atoms, and another division would give other shares.", "zero_of_the_shifts": "The blank only adds HfO₂ to HfO₂, which should shift nothing, yet its vacuum step lies 0.26 ± 0.05 V from that of the stack with no layer, for an unknown cause. So the zero of these shifts is unsure by about that much, and those from the blank were mostly more negative than the measured ones.", "threshold_shift_of_all_cells_V": {"mean": -0.801, "standard_error": 0.08, "cells": 128, "mean_from_the_stack_with_no_layer": -0.537}, "r2SCAN": {"vacuum_step_hafnia_less_silica_eV": -0.964, "slab_gap_eV": 4.106, "highest_filled_state_shares": {"O": 0.93, "Si": 0.03, "Hf": 0.0, "Sr": 0.01, "Lu": 0.03}, "lowest_empty_state_shares": {"O": 0.4, "Si": 0.0, "Hf": 0.6, "Sr": 0.0, "Lu": 0.0}, "threshold_shift_V": -0.96, "largest_force_left_eV_per_angstrom": 0.11, "dopants": {"Lu": {"effective_coordination_number": 5.38, "oxygen_bond_angstrom": 2.197, "share_of_its_oxygens_on_Si": 0.44, "share_of_its_oxygens_on_Hf": 0.56}, "Sr": {"effective_coordination_number": 4.57, "oxygen_bond_angstrom": 2.509, "share_of_its_oxygens_on_Si": 0.5, "share_of_its_oxygens_on_Hf": 0.56}}, "Si_O_Si_bridges": 44, "oxygens_on_one_Si": 9, "O_O_bonds": 0}, "structure_from_the_learned_potentials": {"cell_angstrom": [10.5, 10.5, 29.0], "elements": "O O O O O Si O Si O O O O Si O Si O Si O Si O O O O Si O Si Si Si O Si O O O Si O Si Si O Si Si O O Si O O Si O Si O O O O O O O Si Si O O O O Si O O O O O O Si O O Si O O O O Hf O Hf Hf Hf Hf O O O O O O O Hf O O O O O O Hf O Hf Hf O O O O O O Hf O O O O Hf O Hf O O O Hf O Hf O O O O Hf O O O O O Hf Hf Hf O O Hf Hf O O Hf O Hf Hf Hf O Sr Sr O O Lu O Sr O Lu Lu O O O O Lu Sr O", "tags": "111010001010100110011111111010010001111111010010001100111010000001000010112111222221212221211121221211112122112121212222221122122212111112112112111111111111111111", "positions_angstrom": [[4.47, 1.789, 10.484], [2.56, 7.709, 9.972], [5.86, 5.578, 11.559], [7.817, 4.798, 8.055], [0.463, 4.273, 12.056], [1.522, 1.25, 6.304], [5.402, 3.393, 7.798], [4.64, 0.647, 6.436], [6.033, 9.931, 12.94], [2.52, 8.545, 5.484], [4.073, 4.694, 9.817], [1.077, 5.396, 6.785], [4.468, 0.459, 9.529], [9.558, 6.74, 8.016], [8.636, 4.002, 6.899], [8.089, 0.681, 11.778], [2.966, 7.499, 11.527], [3.071, 0.876, 6.19], [10.462, 2.067, 8.658], [4.361, 8.147, 11.956], [1.774, 8.102, 12.457], [7.721, 6.669, 10.062], [3.613, 0.164, 12.13], [9.882, 5.279, 11.38], [10.408, 1.698, 11.999], [5.014, 5.181, 15.995], [4.882, 9.687, 11.87], [1.106, 8.886, 6.202], [8.398, 5.137, 12.073], [4.436, 5.568, 5.803], [0.708, 10.421, 5.742], [0.816, 2.851, 9.84], [4.964, 9.688, 5.802], [10.241, 6.297, 6.597], [1.336, 2.779, 5.699], [0.165, 8.186, 12.219], [4.381, 4.926, 11.372], [10.106, 9.535, 11.425], [3.914, 1.871, 12.156], [9.532, 0.583, 11.128], [3.174, 5.911, 11.904], [9.639, 4.892, 9.845], [2.011, 4.146, 6.331], [9.571, 1.008, 9.542], [1.316, 8.785, 7.828], [4.153, 4.334, 8.283], [2.361, 2.43, 12.079], [5.995, 3.208, 6.274], [0.04, 7.7, 5.819], [4.352, 5.691, 7.424], [10.372, 6.811, 11.385], [5.318, 6.836, 16.114], [7.597, 3.036, 6.168], [9.241, 5.176, 5.93], [2.993, 10.243, 9.342], [0.976, 2.805, 11.438], [7.286, 6.318, 11.62], [9.753, 3.099, 7.64], [7.367, 7.413, 12.775], [5.626, 4.54, 5.409], [3.855, 8.33, 7.723], [4.02, 8.399, 6.094], [4.667, 7.1, 5.357], [5.421, 1.825, 5.67], [1.115, 1.322, 7.85], [5.408, 9.886, 10.326], [2.792, 3.655, 7.684], [5.012, 0.698, 8.02], [2.661, 8.774, 8.746], [3.067, 4.83, 5.289], [4.519, 3.565, 12.154], [8.626, 5.834, 8.985], [2.096, 7.395, 16.409], [9.106, 10.425, 19.976], [2.133, 1.984, 23.709], [6.364, 4.9, 15.073], [3.793, 10.114, 19.517], [7.338, 0.201, 18.058], [7.382, 8.381, 23.282], [2.131, 5.795, 22.187], [0.382, 8.382, 23.285], [0.383, 3.131, 23.284], [7.383, 6.908, 21.894], [5.052, 4.21, 17.34], [0.382, 9.633, 21.7], [2.015, 0.382, 20.119], [0.383, 1.66, 21.895], [5.633, 7.236, 23.708], [0.383, 4.383, 21.702], [4.05, 8.106, 17.038], [9.13, 9.675, 23.656], [0.384, 5.304, 17.929], [2.091, 5.685, 20.097], [9.07, 6.975, 16.166], [9.131, 1.984, 23.708], [10.103, 2.49, 19.423], [3.883, 8.381, 23.286], [7.381, 1.658, 21.894], [5.814, 1.668, 18.324], [5.632, 5.795, 22.186], [1.176, 3.045, 14.865], [5.444, 3.148, 19.665], [5.708, 5.666, 20.074], [0.126, 10.488, 17.768], [2.132, 7.234, 23.711], [9.335, 2.217, 16.484], [5.631, 0.546, 22.184], [9.132, 7.234, 23.71], [7.606, 2.73, 18.439], [3.947, 0.984, 18.1], [3.88, 4.381, 21.703], [0.515, 9.651, 19.513], [7.382, 9.632, 21.699], [1.765, 6.768, 18.318], [3.88, 9.631, 21.701], [0.074, 7.813, 18.839], [2.13, 9.676, 23.659], [2.131, 0.546, 22.185], [0.382, 6.909, 21.895], [9.132, 0.546, 22.183], [5.632, 1.985, 23.709], [5.631, 4.427, 23.661], [5.658, 0.398, 20.089], [9.104, 5.304, 19.98], [7.382, 3.13, 23.285], [3.882, 1.659, 21.896], [7.847, 7.762, 18.911], [3.882, 6.907, 21.898], [7.38, 4.382, 21.701], [2.129, 4.426, 23.662], [7.191, 4.403, 19.58], [9.132, 5.795, 22.186], [7.119, 9.393, 19.531], [4.047, 9.615, 15.828], [5.195, 8.84, 18.613], [9.984, 2.084, 14.609], [4.001, 4.615, 19.346], [9.132, 4.424, 23.658], [2.502, 8.733, 18.722], [9.137, 1.296, 18.238], [5.632, 9.676, 23.658], [0.645, 4.094, 19.575], [9.068, 6.469, 18.096], [3.882, 3.13, 23.286], [6.005, 1.835, 16.276], [6.86, 2.879, 12.513], [0.088, 8.943, 15.827], [9.921, 8.076, 13.615], [8.382, 3.131, 14.243], [7.278, 7.047, 15.055], [7.643, 5.135, 17.708], [1.571, 5.418, 14.524], [4.737, 1.75, 13.624], [5.586, 0.135, 14.951], [7.483, 3.441, 16.23], [3.708, 6.278, 18.189], [7.214, 9.146, 15.124], [3.637, 4.83, 15.27], [2.405, 3.471, 18.832], [8.168, 9.521, 13.26], [3.209, 2.522, 16.12], [9.677, 0.173, 14.362]]}, "structure_after_r2SCAN": {"cell_angstrom": [10.5, 10.5, 29.0], "elements": "O O O O O Si O Si O O O O Si O Si O Si O Si O O O O Si O Si Si Si O Si O O O Si O Si Si O Si Si O O Si O O Si O Si O O O O O O O Si Si O O O O Si O O O O O O Si O O Si O O O O Hf O Hf Hf Hf Hf O O O O O O O Hf O O O O O O Hf O Hf Hf O O O O O O Hf O O O O Hf O Hf O O O Hf O Hf O O O O Hf O O O O O Hf Hf Hf O O Hf Hf O O Hf O Hf Hf Hf O Sr Sr O O Lu O Sr O Lu Lu O O O O Lu Sr O", "tags": "111010001010100110011111111010010001111111010010001100111010000001000010112111222221212221211121221211112122112121212222221122122212111112112112111111111111111111", "positions_angstrom": [[4.457, 1.742, 10.493], [2.555, 7.704, 9.959], [5.858, 5.422, 11.544], [7.817, 4.798, 8.055], [0.453, 4.258, 12.041], [1.522, 1.25, 6.304], [5.402, 3.393, 7.798], [4.64, 0.647, 6.436], [5.98, 9.922, 12.862], [2.52, 8.545, 5.484], [4.07, 4.664, 9.813], [1.077, 5.396, 6.785], [4.444, 0.434, 9.512], [9.558, 6.74, 8.016], [8.636, 4.002, 6.899], [8.029, 0.544, 11.67], [2.943, 7.456, 11.514], [3.071, 0.876, 6.19], [10.462, 2.067, 8.658], [4.354, 8.076, 11.931], [1.755, 8.07, 12.438], [7.685, 6.633, 10.056], [3.538, 0.067, 12.047], [9.884, 5.272, 11.35], [10.259, 1.716, 11.963], [4.816, 5.049, 15.874], [4.833, 9.624, 11.811], [1.106, 8.886, 6.202], [8.416, 5.129, 12.067], [4.436, 5.568, 5.803], [0.708, 10.421, 5.742], [0.8, 2.839, 9.842], [4.964, 9.688, 5.802], [10.241, 6.297, 6.597], [1.336, 2.779, 5.699], [0.156, 8.164, 12.142], [4.33, 4.861, 11.384], [10.159, 9.525, 11.336], [3.82, 1.783, 12.139], [9.491, 0.533, 11.066], [3.135, 5.872, 11.874], [9.619, 4.86, 9.827], [2.011, 4.146, 6.331], [9.551, 0.995, 9.493], [1.316, 8.785, 7.828], [4.153, 4.334, 8.283], [2.25, 2.277, 12.082], [5.995, 3.208, 6.274], [0.04, 7.7, 5.819], [4.352, 5.691, 7.424], [10.391, 6.797, 11.279], [5.107, 6.702, 16.009], [7.597, 3.036, 6.168], [9.241, 5.176, 5.93], [2.96, 10.258, 9.303], [0.907, 2.766, 11.443], [7.249, 6.234, 11.603], [9.753, 3.099, 7.64], [7.246, 7.343, 12.74], [5.626, 4.54, 5.409], [3.855, 8.33, 7.723], [4.02, 8.399, 6.094], [4.667, 7.1, 5.357], [5.421, 1.825, 5.67], [1.115, 1.322, 7.85], [5.356, 9.815, 10.266], [2.792, 3.655, 7.684], [5.012, 0.698, 8.02], [2.661, 8.774, 8.746], [3.067, 4.83, 5.289], [4.367, 3.5, 12.162], [8.626, 5.834, 8.985], [1.887, 7.221, 16.276], [8.888, 10.258, 19.858], [1.908, 1.773, 23.582], [6.169, 4.778, 14.966], [3.572, 9.933, 19.401], [7.128, 0.022, 17.94], [7.157, 8.171, 23.155], [1.906, 5.584, 22.06], [0.157, 8.172, 23.158], [0.158, 2.92, 23.157], [7.158, 6.697, 21.767], [4.859, 4.096, 17.233], [0.156, 9.422, 21.573], [1.794, 0.186, 19.997], [0.158, 1.449, 21.767], [5.408, 7.026, 23.581], [0.158, 4.172, 21.574], [3.843, 7.956, 16.922], [8.905, 9.464, 23.528], [0.176, 5.143, 17.786], [1.88, 5.493, 19.962], [8.912, 6.85, 16.049], [8.906, 1.773, 23.581], [9.936, 2.309, 19.274], [3.658, 8.17, 23.158], [7.156, 1.448, 21.767], [5.609, 1.487, 18.237], [5.406, 5.584, 22.059], [0.955, 2.98, 14.818], [5.215, 2.986, 19.54], [5.488, 5.494, 19.946], [-0.088, 10.317, 17.657], [1.907, 7.024, 23.583], [9.12, 2.086, 16.386], [5.406, 0.335, 22.057], [8.907, 7.024, 23.582], [7.397, 2.553, 18.364], [3.735, 0.81, 18.005], [3.655, 4.17, 21.576], [0.287, 9.471, 19.397], [7.156, 9.421, 21.571], [1.562, 6.604, 18.184], [3.655, 9.42, 21.574], [-0.13, 7.633, 18.733], [1.904, 9.465, 23.531], [1.906, 0.335, 22.058], [0.157, 6.698, 21.768], [8.907, 0.336, 22.056], [5.407, 1.774, 23.582], [5.406, 4.216, 23.533], [5.44, 0.212, 19.969], [8.9, 5.116, 19.849], [7.157, 2.92, 23.158], [3.657, 1.448, 21.768], [7.646, 7.592, 18.783], [3.657, 6.697, 21.771], [7.155, 4.171, 21.574], [1.904, 4.215, 23.534], [6.978, 4.241, 19.45], [8.907, 5.585, 22.058], [6.902, 9.211, 19.405], [3.866, 9.448, 15.694], [4.989, 8.669, 18.492], [9.8, 1.994, 14.525], [3.791, 4.464, 19.211], [8.906, 4.214, 23.531], [2.291, 8.563, 18.577], [8.922, 1.127, 18.118], [5.407, 9.466, 23.53], [0.427, 3.935, 19.432], [8.875, 6.306, 17.965], [3.657, 2.92, 23.158], [5.799, 1.692, 16.208], [6.723, 2.715, 12.35], [-0.044, 8.812, 15.727], [9.845, 8.001, 13.493], [8.169, 2.985, 14.131], [7.082, 6.936, 14.993], [7.46, 4.969, 17.58], [1.38, 5.339, 14.453], [4.655, 1.633, 13.565], [5.429, 0.014, 14.894], [7.253, 3.292, 16.12], [3.5, 6.134, 18.071], [7.065, 9.033, 15.043], [3.434, 4.702, 15.17], [2.192, 3.337, 18.609], [8.08, 9.425, 13.203], [2.906, 2.472, 16.203], [9.578, 0.075, 14.285]]}, "run_times": ["melt and quench of 2 cells with the learned potential PET-MAD, 64 runs (162 atoms): 1,963 to 6,374 s each on 4 vCPUs (AMD EPYC, Intel Xeon).", "r²SCAN relaxation, 128 runs (162 atoms): 132 to 959 s each on 16 vCPUs (AMD EPYC, Intel Xeon).", "HSE06 single point, 4 runs (162 atoms): 443 to 1,154 s each on 16 vCPUs (AMD EPYC, Intel Xeon)."]}